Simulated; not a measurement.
{"formula": "Ti2ICl5", "space_group": "Amm2", "property": "a calculation that gave no result", "of": {"calculation": "magnetocrystalline anisotropy", "settings": {"functional": "r2SCAN", "self-consistent": false}}, "method": {"name": "magnetocrystalline anisotropy, for the crystal as relaxed in r²SCAN+U+rVV10 (U = 1.4 eV on Ti)", "program": "dft"}, "notes": ["The remaining notes are on the crystal's structure and ground state.", "In our tests on five chlorides and bromides, the gap in r²SCAN with a U was up to 1.5 eV too narrow.", "r²SCAN+U+rVV10 can choose the wrong magnetic order, or give one to a crystal that really has none.", "A U can give moments to a compound with one d electron that really has none, as it does the metal SrVO₃, and VO₂, whose ions really pair."], "structure": {"cell": {"a": 5.992, "b": 10.866, "c": 6.699}, "sites": [["Ti", "4c", 0.2529, 0, 0], ["I", "2a", 0, 0, 0.3481], ["Cl", "2b", 0.5, 0, 0.7091], ["Cl", "4d", 0, 0.1523, 0.8601], ["Cl", "4e", 0.5, 0.1564, 0.1342]], "relaxed_in": "r²SCAN+U+rVV10 (U = 1.4 eV on Ti)", "starting_structure": "a calculated one from the Open Quantum Materials Database"}, "ground_state": {"method": "r²SCAN+U+rVV10", "program": "dft", "energy_above_hull_meV_per_atom": 39, "magnetic_order": "antiferromagnetic"}, "notes_on_the_results": {"notes": ["The anisotropy is not settled, since the spins' response to spin–orbit coupling could not be solved in second variation. Self-consistent runs, which don't need that response, weren't made."]}, "run_times": {"this_calculation": ["r²SCAN single point with force-theorem magnetic anisotropy, stopped by an error (8 atoms, 60 k-points, spin-polarised): 21 s on 16 vCPUs (AMD EPYC).", "r²SCAN single point, 2 runs (8 atoms, spin-polarised): 1.7 min (60 k-points) and 2.5 min (105 k-points) on 4 vCPUs (Intel Xeon).", "pymatgen, Ewald sums of magnetic dipoles: 1 s on 4 vCPUs (AMD EPYC).", "Together these used 22 vCPU-minutes."]}}